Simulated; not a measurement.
{"material": "amorphous Ni₅₅Zr₂₆N₁₀W₉", "nominal_atomic_percent": {"N": 10.0, "Ni": 55.0, "W": 9.0, "Zr": 26.0}, "how_its_cells_were_made": "The learned potential PET-MAD-S 1.6 cooled 6 melts of about 100 atoms (starting temperature 3500 to 4200 K) at 77 to 92 K/ps, with its pressure corrected to DFT's, to 45% of their starting temperature, and then to 300 K in a few ps. VASP, in r²SCAN at one k-point, without spin, then relaxed each glass's atoms and volume at 0 K. Springs keep nitrogen atoms from pairing while a cell is hot, so a real melt might lose that nitrogen as gas. So fast a quench leaves more disorder than a real glass has, and the composition may really crystallise or unmix.", "cell": "Number 5 of 6. One cell's values scatter about the glass's.", "atoms_in_the_cell": {"N": 10, "Ni": 55, "W": 9, "Zr": 26}, "structure": {"method": "A learned potential's quench, relaxed in r²SCAN by VASP.", "cubic_cell_side_angstrom": 11.06, "positions_angstrom": {"N": [[0.0, 9.36, 7.77], [9.2, 1.84, 2.47], [7.63, 9.3, 2.44], [8.8, 2.55, 9.03], [4.94, 0.54, 6.43], [9.77, 7.68, 0.71], [8.75, 5.47, 3.61], [9.23, 10.59, 5.89], [0.74, 4.68, 1.94], [7.61, 1.66, 6.53]], "Ni": [[6.63, 0.45, 10.86], [4.72, 2.03, 10.78], [2.06, 8.37, 5.26], [5.62, 8.88, 10.07], [6.47, 2.64, 1.12], [9.07, 7.05, 5.08], [1.15, 4.65, 7.23], [4.58, 2.75, 8.51], [7.37, 5.34, 9.27], [10.6, 9.04, 1.61], [3.14, 4.88, 8.99], [4.09, 8.6, 8.2], [1.12, 9.88, 3.17], [0.82, 1.48, 4.35], [5.08, 0.44, 4.3], [6.16, 2.82, 3.64], [9.54, 6.43, 8.39], [5.59, 6.77, 3.5], [2.66, 1.18, 10.69], [2.35, 4.62, 2.98], [6.83, 2.67, 9.6], [2.84, 9.73, 9.89], [4.76, 1.25, 2.15], [5.69, 4.67, 7.59], [7.47, 6.41, 7.08], [0.59, 1.89, 6.89], [2.62, 0.08, 4.36], [6.48, 6.72, 0.25], [0.14, 7.86, 3.93], [2.28, 5.88, 5.28], [10.42, 3.3, 5.56], [1.92, 9.1, 7.73], [6.87, 8.04, 5.27], [4.19, 3.45, 1.79], [4.91, 8.04, 1.4], [9.91, 10.84, 10.69], [6.29, 8.71, 7.53], [9.73, 5.21, 6.53], [5.43, 6.71, 8.83], [2.07, 1.2, 2.1], [7.84, 4.58, 0.54], [7.64, 7.69, 9.28], [3.62, 9.74, 2.96], [6.07, 4.87, 2.18], [4.41, 4.69, 4.25], [10.46, 4.29, 0.43], [0.41, 1.84, 0.14], [2.17, 2.69, 8.64], [0.77, 5.95, 9.6], [1.17, 10.55, 0.45], [7.52, 10.19, 9.0], [1.62, 3.57, 5.09], [2.28, 8.68, 1.15], [3.93, 5.8, 1.4], [2.65, 6.68, 7.63]], "W": [[10.63, 0.4, 2.11], [8.42, 3.71, 2.7], [11.02, 2.92, 2.63], [9.21, 6.23, 10.65], [5.63, 2.45, 5.99], [3.39, 2.42, 3.91], [5.95, 9.14, 3.4], [3.07, 1.52, 6.38], [3.53, 4.02, 6.59]], "Zr": [[8.88, 2.13, 0.08], [9.03, 1.55, 4.79], [11.01, 8.59, 9.8], [3.12, 7.23, 3.29], [6.93, 10.72, 5.99], [10.75, 3.55, 8.98], [8.1, 6.95, 2.34], [1.13, 0.33, 8.92], [3.99, 9.68, 5.92], [10.86, 5.32, 4.02], [0.39, 10.47, 5.9], [9.15, 9.49, 3.97], [8.01, 3.58, 7.36], [2.12, 3.83, 0.29], [7.99, 9.25, 0.32], [7.39, 0.57, 2.46], [4.94, 0.15, 8.68], [0.39, 7.18, 6.73], [4.78, 6.74, 6.23], [7.04, 5.12, 4.9], [5.28, 4.53, 10.51], [3.25, 7.2, 10.3], [0.68, 6.65, 1.26], [9.09, 0.74, 7.97], [4.34, 10.44, 0.68], [8.93, 8.72, 7.17]]}}, "density": {"method": "The volume that VASP's r²SCAN gave after the learned potential's quench.", "known_error": "Against 31 measured amorphous metals it was 3% high on average, and its root-mean-square error in a change was 9%.", "g_per_cm3": 9.08}, "resistivity": {"method": "Calculated by the Kubo–Greenwood formula, in r²SCAN without spin, by our plane-wave PAW DFT code, at 500 eV on a shifted 3×3×3 mesh. The formula's delta function is broadened to a half-width of 0.1 eV at 1/e of its height. The conductivity is averaged over the axes. The structure is VASP's relaxed one, with no thermal motion, so the temperature enters only by the Fermi function. Spin–orbit coupling, localisation beyond the cell, and a real sample's impurities, voids and surfaces are left out.", "known_error": "It narrowly missed our bar on 93 measured amorphous metals with under 40% of Mn, Fe and Co. It was about 10% low on average, and the root-mean-square error of the logarithm was 26% (32% among films), against 53% for one constant. By a split made afterwards, the 71 that are based on transition metals give 21% against 28%, with 83% of clearly different pairs in the right order, where our bar is 85%. All ten that measure over 300 µΩ cm came out at 0.4 to 0.7 of that. Only one of the 93 held nitrogen, and none was a boride or phosphide of an early transition metal.", "at_300_k_microohm_cm": 206.0, "at_other_broadenings_microohm_cm": {"0.05 eV": 215.0, "0.2 eV": 199.0, "0.4 eV": 185.0}, "notes_on_the_results": {"cautions": ["The ten checked alloys that were calculated at over 200 µΩ cm came out at 0.5 to 1.4 of their measured values, and mostly too low."]}}, "density_of_states": {"method": "Our sums over the same levels, in r²SCAN without spin, by our plane-wave PAW DFT code, each broadened by exp(−x²/s²) with s = 0.15 eV, and counting both spins.", "known_error": "It wasn't checked against measurements. A measured Sommerfeld coefficient is larger than the bare one, by the electrons' coupling to vibrations and spins.", "at_the_fermi_level_per_ev_and_atom": 0.64}, "run_times": ["r²SCAN ground state and Kubo–Greenwood sums in our DFT code (100 atoms): 260 s on 16 vCPUs (AMD EPYC)."]}